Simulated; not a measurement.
{"what": "Modifying a surface, as before an etch: added O, on bare Nb(100)", "coverage": "8 O atoms in the cell, which is 9.2 per nm², or 1 for each (1×1) cell of the unreconstructed face", "series": "The coverage changes, through 1, 2, 4, 6, 8, 12, 16 and 24 in the cell.", "method": "Plane-wave PAW DFT in our DFT code, with a smooth cutoff centred on 570 eV, a shifted 4×4 mesh, a dipole correction, and Gaussian smearing of 0.2 eV, extrapolated to zero. Slabs and gases were relaxed in r²SCAN+rVV10. RPBE and rev-vdW-DF2 are single points on the r²SCAN+rVV10 structures and lattice, and of those only rev-vdW-DF2 has dispersion. The cell keeps the untreated lattice, so a modified layer can be strained. Energies have no zero-point, thermal or spin–orbit terms, and none is a barrier. Each slab's energy had a search for lower electronic states, spin-polarised ones included. Each gas is the lowest of a few shapes, in each functional's own lowest spin, which needn't be the measured ground state.", "starting_surface": "Nb₅₆, over 86.8 Å². The slab was cut from the bulk crystal, with 7 atomic layers. The lowest 2 are held at the bulk's places.", "search": "Basin hopping with short anneals, on the learned potentials PET-MAD-XS and PET-MAD-S (1.6), which have no spin, tried 12,755 structures, with the added atoms on the surface, in its bonds and beneath it. From the lowest, 200 more were tried on another learned potential. The lowest structures at a lower coverage (repeated at other sites) were also tried here, first on a learned potential. The surface's own atoms could move, but none was added or lost. A structure didn't count if a molecule had come off, if two like added atoms had bonded, if one lay among the held atoms, or if it stood over 6 Å above the starting top. DFT calculated 11 of them and relaxed 7, with PET-MAD-S choosing the optimiser's steps. 10 others went uncalculated, for want of time. The lowest in this cell needn't be the real surface's form, nor one that it can reach.", "known_errors": "This kind's check against measurements passed for structures, and missed for energies and levels. In r²SCAN+rVV10, 25 bond lengths of adatoms on metals, Si and Ge were off by a mean 1.3% (0.03 Å), and the commonest site was right in all 30 layers, though for I on Ni(100) the lowest structure was a rebuilt one, and not the measured overlayer. It overbound H, O, Cl and I on metals by a mean 12% of the bond to the free atom (0.41 eV in 14 cases, against a mark of 8%), and by 28% in the four with a halogen. On those 14, rev-vdW-DF2 erred by 12% and RPBE by 5%. They take the lowest calculated coverage, which can be below the measured one. In r²SCAN+rVV10, eight changes of a work function, ionisation energy or electron affinity were off by a mean 38% (0.51 eV, against a mark of 25%), and 11 of 12 measured signs were right. The largest error was 87% (2.6 eV), for O on diamond, where the search found a rebuilt layer that the real surface needn't have. Against nine measured enthalpies of reactions among main-group gases, the bare electronic energies were off by a mean 2% (0.16 eV) in r²SCAN+rVV10, 8% in RPBE, 5% in rev-vdW-DF2 and 2% in HSE06. Against four of tungsten's fluorides, which also lack spin–orbit coupling, r²SCAN+rVV10 overbound by a mean 7% (0.9 eV). Removal energies haven't been checked against measurements, and aren't etch rates. They can jump by several eV between coverages, with how well the hole heals. Of about 1,600 whose remaining atoms another calculation also reached, a fifth were over 10% lower with the rest in its lowest known form. RPBE's removal energies can be far below the others'. In one test each on Si, TiN and HfO₂, relaxing the slabs in RPBE at its own volume raised them by 1, 5 and 19% (up to 0.65 eV), which closed under a fifth of that difference. A second search, twice as hard and from another seed, ended over 0.05 eV a cell above or below the first in 3 of 78 plain overlayers, and in 33 of 76 rebuilt layers. Those 33 differed by a median 3% of the mean reaction energy (0.04 eV), and four by over 10%. On the same structures and one k-point, VASP differed from our DFT code by a mean 0.7% in both 173 reaction energies (0.01 eV) and 100 removal energies (0.03 eV).", "doubts": ["Some of these results are doubtful; see the notes after them."], "lowest_structure_in_r²SCAN+rVV10": "The added atoms lie on the surface, and break none of its back bonds.", "reaction_energies_eV (negative is downhill)": [{"reaction": "1/2 O₂(g) → O(surface)", "mean_from_the_starting_surface": {"r²SCAN+rVV10": -5.17, "RPBE": -4.41, "rev-vdW-DF2": -4.95}, "methods_on_its_sign": "they agree", "mean_from_6_to_8_in_the_cell": {"r²SCAN+rVV10": -4.7, "RPBE": -4.19, "rev-vdW-DF2": -4.58}}, {"reaction": "O(g) → O(surface)", "mean_from_the_starting_surface": {"r²SCAN+rVV10": -8.0, "RPBE": -7.31, "rev-vdW-DF2": -8.03}, "methods_on_its_sign": "they agree"}, {"reaction": "H₂O(g) → O(surface) + H₂(g)", "mean_from_the_starting_surface": {"r²SCAN+rVV10": -2.69, "RPBE": -2.05, "rev-vdW-DF2": -2.53}, "methods_on_its_sign": "they agree"}], "taking_off_an_atom": {"about": "The energy to take one atom of the surface into the gas, alone or with ligands from within 5 Å. PET-MAD-S ranked up to 12 unlike atoms that have enough within that reach, mostly with only their own and the nearest others, and DFT relaxed what the easiest of those left behind. That had no further search, so each value is an upper bound on its reaction's energy in this cell. A lone atom was taken from a modified site. Bonds and moves are net changes, since a like atom can drop into the hole. Only these products were tried.", "from_this_surface": [{"leaves_as": "Nb(g)", "its_unpaired_electrons_in_r²SCAN+rVV10": 5, "energy_eV": {"r²SCAN+rVV10": 7.65, "RPBE": 6.96, "rev-vdW-DF2": 8.24}, "methods_on_the_sign": "they agree", "bonds_cut": {"Nb–Nb": 5, "Nb–O": 2}, "atoms_tried": 12, "largest_move_of_the_rest_Å": 1.07}, {"leaves_as": "NbO₂(g)", "its_unpaired_electrons_in_r²SCAN+rVV10": 1, "energy_eV": {"r²SCAN+rVV10": 8.15, "RPBE": 5.86, "rev-vdW-DF2": 7.53}, "methods_on_the_sign": "they agree", "bonds_cut": {"Nb–Nb": 7, "Nb–O": 4}, "its_ligands": "It had 2 of its 2 ligands, but by the net change it left 1 of those behind, and took 1 from other atoms.", "atoms_tried": 12, "largest_move_of_the_rest_Å": 1.18, "with_the_rest_in_its_lowest_known_form": {"about": "Another calculation reached a lower structure of the remaining atoms, by taking Nb off the surface with added O (6 in the cell). Getting there from this one may take several hops, which weren't calculated.", "energy_eV": {"r²SCAN+rVV10": 7.96, "RPBE": 6.01, "rev-vdW-DF2": 7.5}}}], "from_the_starting_surface": [{"leaves_as": "Nb(g)", "its_unpaired_electrons_in_r²SCAN+rVV10": 5, "energy_eV": {"r²SCAN+rVV10": 7.13, "RPBE": 6.56, "rev-vdW-DF2": 7.65}, "methods_on_the_sign": "they agree", "bonds_cut": {"Nb–Nb": 4}, "atoms_tried": 3, "largest_move_of_the_rest_Å": 0.21, "doubts": ["Some of these results are doubtful; see the notes after them."], "notes_on_the_results": {"doubts": ["It's magnetic in r²SCAN+rVV10 (2.5 μB over all atoms) but hardly or not at all in RPBE, so that may be r²SCAN's known excess of magnetism."]}}]}, "the_modified_layer": {"about": "All in r²SCAN+rVV10, as means over each group. For the surface's own atoms, two numbers are the values before and after the modification. Bonds are judged by distance. A back bond joins two of the starting surface's atoms, other than H and terminal groups, and counts as broken once it's 25% longer or another atom has gone into it. ICOHP (more negative for a stronger covalent bond, and not a bond energy) and the bond order ICOBI come from our DFT code's own, still provisional projection, and compare only between bonds of the same elements. Bader's charges are left out where their basins are in doubt. Löwdin's depend on the projection, and show only trends.", "added_atoms": [{"atoms": "4 O, bonded to 4 Nb", "height_over_those_Å": 0.72, "Bader_charge_e": -1.3, "Löwdin_charge_e": -0.66, "O–Nb": {"length_Å": 2.137, "range_Å": [1.98, 2.28], "ICOHP_eV": -3.5, "ICOBI": 0.45}}, {"atoms": "2 O, bonded to 2 Nb", "height_over_those_Å": 1.21, "Bader_charge_e": -1.12, "Löwdin_charge_e": -0.61, "O–Nb": {"length_Å": 1.935, "range_Å": [1.88, 2.0], "ICOHP_eV": -6.21, "ICOBI": 0.89}}, {"atoms": "1 O, bonded to 3 Nb", "height_over_those_Å": 0.99, "Bader_charge_e": -1.24, "Löwdin_charge_e": -0.66, "O–Nb": {"length_Å": 2.078, "range_Å": [1.94, 2.19], "ICOHP_eV": -4.39, "ICOBI": 0.6}}, {"atoms": "1 O, bonded to 5 Nb", "height_over_those_Å": 0.78, "Bader_charge_e": -1.37, "Löwdin_charge_e": -0.68, "O–Nb": {"length_Å": 2.182, "range_Å": [2.13, 2.31], "ICOHP_eV": -2.89, "ICOBI": 0.35}}], "lowest_and_highest_added_atom_over_the_starting_top_Å": [0.21, 1.58], "mean_distance_to_the_nearest_like_added_atom_Å": {"O": 2.66}, "the_surface's_atoms": [{"atoms": "5 Nb, bonded to 1 O of the added atoms", "rise_Å": -0.02, "Bader_charge_e": [0.01, 0.27], "change_of_Löwdin_charge_e": 0.15, "back_bonds_an_atom": {"before": 8.0, "kept": 8.0}, "kept_back_bonds": {"to": "Nb", "length_Å": [2.797, 2.873], "ICOHP_eV": [-2.04, -1.74], "ICOBI": [0.54, 0.456]}}, {"atoms": "6 Nb, bonded to 2 O of the added atoms", "rise_Å": 0.19, "Bader_charge_e": [-0.1, 0.75], "change_of_Löwdin_charge_e": 0.46, "back_bonds_an_atom": {"before": 4.8, "kept": 4.8, "new": {"Nb": 2.5}}, "kept_back_bonds": {"to": "Nb", "length_Å": [2.805, 2.972], "ICOHP_eV": [-2.08, -1.53], "ICOBI": [0.623, 0.442]}}, {"atoms": "1 Nb, bonded to 3 O of the added atoms", "rise_Å": 0.32, "Bader_charge_e": [0.01, 0.89], "change_of_Löwdin_charge_e": 0.56, "back_bonds_an_atom": {"before": 8.0, "kept": 8.0}, "kept_back_bonds": {"to": "Nb", "length_Å": [2.797, 3.12], "ICOHP_eV": [-2.04, -1.11], "ICOBI": [0.54, 0.312]}}, {"atoms": "2 Nb, bonded to 4 O of the added atoms", "rise_Å": 0.49, "Bader_charge_e": [-0.1, 1.46], "change_of_Löwdin_charge_e": 0.86, "back_bonds_an_atom": {"before": 4.5, "kept": 4.5, "new": {"Nb": 1.5}}, "kept_back_bonds": {"to": "Nb", "length_Å": [2.783, 3.093], "ICOHP_eV": [-2.15, -1.09], "ICOBI": [0.636, 0.34]}}], "broken_back_bonds_in_the_cell": 0, "the_cell's_net_and_summed_absolute_moments_μB": {"before": [0.0, 4.4]}}, "levels_eV": {"work_function_before_and_after": {"r²SCAN+rVV10": [3.66, 3.94], "RPBE": [3.42, 3.73], "rev-vdW-DF2": [3.86, 4.2]}, "its_change": {"r²SCAN+rVV10": 0.28, "RPBE": 0.3, "rev-vdW-DF2": 0.34}}, "other_structures": {"others_that_r²SCAN+rVV10_relaxed_to_within_0.01_to_0.2_eV_a_cell": 2, "some_with_other_sites_or_bonds (which needn't be the next lowest)": [{"r²SCAN+rVV10_energy_above_this_one_eV_a_cell": 0.08, "added_atoms": "3 O bonded to 2 Nb; 3 O bonded to 4 Nb; 1 O bonded to 4 Nb, with at least one of those over 0.6 Å above it; 1 O bonded to 5 Nb. Broken bonds of the surface's own: 0."}, {"r²SCAN+rVV10_energy_above_this_one_eV_a_cell": 1.28, "added_atoms": "5 O bonded to 4 Nb; 2 O bonded to 3 Nb; 1 O bonded to 5 Nb. Broken bonds of the surface's own: 0."}]}, "structure": {"about": "Relaxed in r²SCAN+rVV10, in Cartesian Å, and without its 32 deepest atoms.", "cell": [[9.317, 0.0, 0.0], [0.0, 9.317, 0.0], [0.0, 0.0, 29.0]], "added": ["O 5.58 6.23 13.28", "O 3.28 3.74 13.24", "O 8.04 7.09 13.04", "O 2.27 1.59 12.40", "O 2.38 6.95 12.26", "O 8.24 3.57 11.97", "O 5.77 3.68 11.96", "O 5.89 1.02 11.92"], "others": ["Nb 7.00 5.33 12.25", "Nb 4.24 2.36 12.16", "Nb 7.12 8.67 12.01", "Nb 2.51 4.83 11.91", "Nb 0.36 2.18 11.91", "Nb 0.29 6.96 11.90", "Nb 4.53 6.91 11.87", "Nb 2.37 9.03 11.76", "Nb 6.98 2.35 10.57", "Nb 9.30 4.61 10.36", "Nb 4.75 0.01 10.33", "Nb 4.75 4.60 10.29", "Nb 9.29 9.27 10.28", "Nb 2.36 2.30 10.23", "Nb 6.99 6.94 10.05", "Nb 2.37 6.94 9.94", "Nb 0.01 2.33 8.70", "Nb 4.65 2.32 8.66", "Nb 7.00 0.04 8.63", "Nb 7.01 4.62 8.59", "Nb 2.34 4.62 8.55", "Nb 2.35 0.00 8.55", "Nb 0.04 6.97 8.52", "Nb 4.65 6.98 8.48"]}, "notes_on_the_results": {"doubts": ["Of the starting surface: It's magnetic in r²SCAN+rVV10 (4.4 μB over all atoms) but hardly or not at all in RPBE, so that may be r²SCAN's known excess of magnetism."]}, "run_times": ["r²SCAN+rVV10 relaxation of the starting surface in our DFT code, with other functionals' single points (56 atoms): 2,202 s on 32 vCPUs (AMD EPYC).", "r²SCAN+rVV10 relaxations of a gas in our DFT code, with other functionals' single points, 6 runs (1 to 3 atoms): 29 to 966 s each on 8 vCPUs (AMD EPYC, Intel Xeon).", "relaxations with the treatment undone, on the learned potential PET-MAD-S (1.6): 39 s on 32 vCPUs (AMD EPYC 9755).", "r²SCAN+rVV10 relaxations of the surfaces that products leave behind, in our DFT code, with other functionals' single points, 2 runs (55 to 63 atoms): 3,825 to 7,714 s each on 32 vCPUs (AMD EPYC 9755, Intel Xeon 6975P-C).", "basin hopping on the learned potentials PET-MAD-XS and PET-MAD-S (1.6), 2 runs (64 atoms): 890 to 1,042 s each on 16 vCPUs (AMD EPYC).", "random changes to structures, with no calculation: 6 s on 4 vCPUs (AMD EPYC).", "relaxations with a learned potential, and not DFT, 2 runs (64 atoms): 1 to 32 s each on one shared H100.", "r²SCAN+rVV10 relaxations of a coverage's candidates in our DFT code, with other functionals' single points, 2 runs (64 atoms): 12,461 to 17,629 s each on 32 vCPUs (AMD EPYC 9755, Intel Xeon 6975P-C)."]}